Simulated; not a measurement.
{"material": "amorphous B₀.₅Sc₀.₅O₀.₉₁N₀.₃₉ on GaN", "family": "amorphous insulators on GaN and silicon carbide", "design": {"channel": "GaN", "host": "Sc", "guest": "B", "share": 0.5, "nitrogen": 0.3}, "what": "one periodic stack of amorphous B₀.₅Sc₀.₅O₀.₉₁N₀.₃₉ and GaN(0001), with two interfaces", "formula": "Ga120Sc28B28H18N144O57", "method": "Quenched from the melt with the learned potential PET-MAD, and partly relaxed in r²SCAN with the channel's inner planes held. The barriers use this stack's line-up, HSE06 edges for the channel, and dielectric-dependent PBE0 edges for the vibrating glass. The channel is two mirrored halves, whose backs are capped with hydrogen and face each other across a gap.", "check_against_measurements": {"summary": "Barriers for holes were compared with 18 photoemission values from three groups, mostly of simple oxides on GaN. A change of insulator within one group's values was 0.63 eV off, against 1.03 eV for predicting no change, but among the metal oxides alone it was hardly better than predicting no change. Barriers for electrons failed the same check (1.6 eV off, no better than no change), and oxynitrides, the interface's own dipole and the other properties are unchecked.", "properties": {"barrier for holes": {"bar": "missed, with an error in a change of 0.63 eV, where 0.5 was allowed and predicting no change gives 1.03", "least_change_taken_as_resolved": "0.65 eV"}}, "failed": {"barrier for electrons": "an error in a change of 1.63 eV, against a bar of 0.50 and 1.60 for predicting no change"}}, "known_limit": "Against 12 measured cases on GaN and SiC, ten of this method's conduction edges were within about 0.8 eV, as often high as low. MgO's was about 3 eV too low, and that of an oxide of Al and Ti 1.5 eV too high. So a change in the barrier for electrons between insulators was no better than predicting none.", "caveats": ["By our own rule, a cell is partly crystallised if its cations' strongest Bragg peak is over half a perfect crystal's. Glassy ones have 0.15 to 0.4 of it, and some lie between.", "The hybrid's gaps of these glasses can miss those of real films by about 2 eV either way. Silica's is 9.9 eV against a measured 8.9 (Afanas'ev and Stesmans, 2000), and MgO's barriers on GaN are 2.3 eV for holes and 0.1 for electrons, against a measured 1.2 and 2.8 (Supardan and colleagues, 2019)."], "quench_ps": 13.8, "partly_crystallised": false, "strongest_bragg_peak_of_the_cations": 0.169, "barriers_ev": {"electrons": 1.973, "holes": 0.365}, "r2scan_gap_at_one_k_point_ev": 1.583, "largest_force_left_ev_angstrom": 0.121, "structure_from_learned_potential": {"lattice_angstrom": [[9.567, 5.524, 0.0], [-9.567, 5.524, 0.0], [0.0, 0.0, 46.362]], "sites_fractional": [["Ga", 0.0113, 0.4989, 0.6056], ["Ga", 0.1681, 0.8308, 0.6029], ["Ga", 0.0112, 0.0041, 0.604], ["Ga", 0.1644, 0.3329, 0.6038], ["Ga", 0.3411, 0.6808, 0.6013], ["Ga", 0.3424, 0.181, 0.6057], ["Ga", 0.4942, 0.5052, 0.6081], ["Ga", 0.6755, 0.8397, 0.6045], ["Ga", 0.5039, 0.0033, 0.6049], ["Ga", 0.6657, 0.3278, 0.6087], ["Ga", 0.8333, 0.6668, 0.6087], ["Ga", 0.831, 0.1663, 0.605], ["N", 0.1698, 0.6698, 0.5894], ["N", 0.3349, 0.005, 0.5926], ["N", 0.1754, 0.1724, 0.5898], ["N", 0.331, 0.5047, 0.5916], ["N", 0.511, 0.8412, 0.5894], ["N", 0.509, 0.346, 0.5926], ["N", 0.6667, 0.6661, 0.5934], ["N", 0.8423, 0.0048, 0.5916], ["N", 0.6677, 0.1688, 0.5904], ["N", 0.8377, 0.4993, 0.5956], ["N", 0.9986, 0.8295, 0.5921], ["N", 0.9967, 0.3276, 0.5904], ["Ga", 0.1664, 0.6665, 0.548], ["Ga", 0.3341, 0.0014, 0.5495], ["Ga", 0.1682, 0.1675, 0.5485], ["Ga", 0.3334, 0.4999, 0.5491], ["Ga", 0.5023, 0.8352, 0.5481], ["Ga", 0.5019, 0.3355, 0.5501], ["Ga", 0.6664, 0.6657, 0.5502], ["Ga", 0.8346, 0.0013, 0.5493], ["Ga", 0.667, 0.1674, 0.5491], ["Ga", 0.8333, 0.4994, 0.551], ["Ga", 0.9988, 0.8321, 0.5494], ["Ga", 0.9992, 0.3321, 0.5488], ["N", 0.0, 0.5, 0.5354], ["N", 0.1667, 0.8333, 0.5354], ["N", 0.0, 0.0, 0.5354], ["N", 0.1667, 0.3333, 0.5354], ["N", 0.3333, 0.6667, 0.5354], ["N", 0.3333, 0.1667, 0.5354], ["N", 0.5, 0.5, 0.5354], ["N", 0.6667, 0.8333, 0.5354], ["N", 0.5, 0.0, 0.5354], ["N", 0.6667, 0.3333, 0.5354], ["N", 0.8333, 0.6667, 0.5354], ["N", 0.8333, 0.1667, 0.5354], ["Ga", 0.0, 0.5, 0.4931], ["Ga", 0.1667, 0.8333, 0.4931], ["Ga", 0.0, 0.0, 0.4931], ["Ga", 0.1667, 0.3333, 0.4931], ["Ga", 0.3333, 0.6667, 0.4931], ["Ga", 0.3333, 0.1667, 0.4931], ["Ga", 0.5, 0.5, 0.4931], ["Ga", 0.6667, 0.8333, 0.4931], ["Ga", 0.5, 0.0, 0.4931], ["Ga", 0.6667, 0.3333, 0.4931], ["Ga", 0.8333, 0.6667, 0.4931], ["Ga", 0.8333, 0.1667, 0.4931], ["N", 0.1667, 0.6667, 0.4793], ["N", 0.3333, 1.0, 0.4793], ["N", 0.1667, 0.1667, 0.4793], ["N", 0.3333, 0.5, 0.4793], ["N", 0.5, 0.8333, 0.4793], ["N", 0.5, 0.3333, 0.4793], ["N", 0.6667, 0.6667, 0.4793], ["N", 0.8333, 1.0, 0.4793], ["N", 0.6667, 0.1667, 0.4793], ["N", 0.8333, 0.5, 0.4793], ["N", 0.0, 0.8333, 0.4793], ["N", 1.0, 0.3333, 0.4793], ["Ga", 0.1667, 0.6667, 0.4371], ["Ga", 0.3333, 1.0, 0.4371], ["Ga", 0.1667, 0.1667, 0.4371], ["Ga", 0.3333, 0.5, 0.4371], ["Ga", 0.5, 0.8333, 0.4371], ["Ga", 0.5, 0.3333, 0.4371], ["Ga", 0.6667, 0.6667, 0.4371], ["Ga", 0.8333, 1.0, 0.4371], ["Ga", 0.6667, 0.1667, 0.4371], ["Ga", 0.8333, 0.5, 0.4371], ["Ga", 0.0, 0.8333, 0.4371], ["Ga", 1.0, 0.3333, 0.4371], ["N", 0.0, 0.5, 0.4233], ["N", 0.1667, 0.8333, 0.4233], ["N", 0.0, 0.0, 0.4233], ["N", 0.1667, 0.3333, 0.4233], ["N", 0.3333, 0.6667, 0.4233], ["N", 0.3333, 0.1667, 0.4233], ["N", 0.5, 0.5, 0.4233], ["N", 0.6667, 0.8333, 0.4233], ["N", 0.5, 0.0, 0.4233], ["N", 0.6667, 0.3333, 0.4233], ["N", 0.8333, 0.6667, 0.4233], ["N", 0.8333, 0.1667, 0.4233], ["Ga", 0.0, 0.5, 0.3811], ["Ga", 0.1667, 0.8333, 0.3811], ["Ga", 0.0, 0.0, 0.3811], ["Ga", 0.1667, 0.3333, 0.3811], ["Ga", 0.3333, 0.6667, 0.3811], ["Ga", 0.3333, 0.1667, 0.3811], ["Ga", 0.5, 0.5, 0.3811], ["Ga", 0.6667, 0.8333, 0.3811], ["Ga", 0.5, 0.0, 0.3811], ["Ga", 0.6667, 0.3333, 0.3811], ["Ga", 0.8333, 0.6667, 0.3811], ["Ga", 0.8333, 0.1667, 0.3811], ["N", 0.1667, 0.6667, 0.3673], ["N", 0.3333, 1.0, 0.3673], ["N", 0.1667, 0.1667, 0.3673], ["N", 0.3333, 0.5, 0.3673], ["N", 0.5, 0.8333, 0.3673], ["N", 0.5, 0.3333, 0.3673], ["N", 0.6667, 0.6667, 0.3673], ["N", 0.8333, 1.0, 0.3673], ["N", 0.6667, 0.1667, 0.3673], ["N", 0.8333, 0.5, 0.3673], ["N", 0.0, 0.8333, 0.3673], ["N", 1.0, 0.3333, 0.3673], ["H", 0.3333, 1.0, 0.3453], ["H", 0.1667, 0.1667, 0.3453], ["H", 0.3333, 0.5, 0.3453], ["H", 0.5, 0.8333, 0.3453], ["H", 0.6667, 0.6667, 0.3453], ["H", 0.6667, 0.1667, 0.3453], ["H", 0.8333, 0.5, 0.3453], ["H", 0.0, 0.8333, 0.3453], ["H", 1.0, 0.3333, 0.3453], ["Ga", 0.9964, 0.498, 0.9982], ["Ga", 0.1644, 0.8318, 0.0074], ["Ga", 0.9943, 0.0021, 0.0002], ["Ga", 0.1615, 0.3298, 0.999], ["Ga", 0.3335, 0.6704, 0.9989], ["Ga", 0.3281, 0.1653, 0.9985], ["Ga", 0.499, 0.4963, 0.9998], ["Ga", 0.6648, 0.8292, 0.0019], ["Ga", 0.4966, 0.9977, 0.0021], ["Ga", 0.6577, 0.3215, 0.9997], ["Ga", 0.8284, 0.6537, 0.0001], ["Ga", 0.8246, 0.1604, 0.0006], ["N", 0.1653, 0.6642, 0.0142], ["N", 0.3289, 0.9998, 0.0153], ["N", 0.1645, 0.166, 0.0137], ["N", 0.3318, 0.5011, 0.0123], ["N", 0.4975, 0.8312, 0.0147], ["N", 0.4965, 0.3306, 0.014], ["N", 0.6667, 0.6615, 0.0139], ["N", 0.8271, 0.9973, 0.0155], ["N", 0.6607, 0.1614, 0.0156], ["N", 0.8275, 0.4885, 0.0142], ["N", 0.9939, 0.8292, 0.0122], ["N", 0.995, 0.3301, 0.0126], ["Ga", 0.1667, 0.6644, 0.0567], ["Ga", 0.3345, 0.0021, 0.0572], ["Ga", 0.1673, 0.1673, 0.0557], ["Ga", 0.3334, 0.5002, 0.0552], ["Ga", 0.4997, 0.833, 0.0564], ["Ga", 0.5001, 0.3332, 0.0558], ["Ga", 0.6664, 0.6655, 0.0561], ["Ga", 0.8323, 0.0002, 0.0567], ["Ga", 0.6665, 0.1667, 0.0568], ["Ga", 0.8325, 0.4976, 0.0559], ["Ga", 0.9974, 0.833, 0.0564], ["Ga", 0.9994, 0.3328, 0.0553], ["N", 0.0, 0.5, 0.0698], ["N", 0.1667, 0.8333, 0.0698], ["N", 0.0, 0.0, 0.0698], ["N", 0.1667, 0.3333, 0.0698], ["N", 0.3333, 0.6667, 0.0698], ["N", 0.3333, 0.1667, 0.0698], ["N", 0.5, 0.5, 0.0698], ["N", 0.6667, 0.8333, 0.0698], ["N", 0.5, 0.0, 0.0698], ["N", 0.6667, 0.3333, 0.0698], ["N", 0.8333, 0.6667, 0.0698], ["N", 0.8333, 0.1667, 0.0698], ["Ga", 0.0, 0.5, 0.112], ["Ga", 0.1667, 0.8333, 0.112], ["Ga", 0.0, 0.0, 0.112], ["Ga", 0.1667, 0.3333, 0.112], ["Ga", 0.3333, 0.6667, 0.112], ["Ga", 0.3333, 0.1667, 0.112], ["Ga", 0.5, 0.5, 0.112], ["Ga", 0.6667, 0.8333, 0.112], ["Ga", 0.5, 0.0, 0.112], ["Ga", 0.6667, 0.3333, 0.112], ["Ga", 0.8333, 0.6667, 0.112], ["Ga", 0.8333, 0.1667, 0.112], ["N", 0.1667, 0.6667, 0.1258], ["N", 0.3333, 1.0, 0.1258], ["N", 0.1667, 0.1667, 0.1258], ["N", 0.3333, 0.5, 0.1258], ["N", 0.5, 0.8333, 0.1258], ["N", 0.5, 0.3333, 0.1258], ["N", 0.6667, 0.6667, 0.1258], ["N", 0.8333, 1.0, 0.1258], ["N", 0.6667, 0.1667, 0.1258], ["N", 0.8333, 0.5, 0.1258], ["N", 0.0, 0.8333, 0.1258], ["N", 1.0, 0.3333, 0.1258], ["Ga", 0.1667, 0.6667, 0.1681], ["Ga", 0.3333, 1.0, 0.1681], ["Ga", 0.1667, 0.1667, 0.1681], ["Ga", 0.3333, 0.5, 0.1681], ["Ga", 0.5, 0.8333, 0.1681], ["Ga", 0.5, 0.3333, 0.1681], ["Ga", 0.6667, 0.6667, 0.1681], ["Ga", 0.8333, 1.0, 0.1681], ["Ga", 0.6667, 0.1667, 0.1681], ["Ga", 0.8333, 0.5, 0.1681], ["Ga", 0.0, 0.8333, 0.1681], ["Ga", 1.0, 0.3333, 0.1681], ["N", 0.0, 0.5, 0.1819], ["N", 0.1667, 0.8333, 0.1819], ["N", 0.0, 0.0, 0.1819], ["N", 0.1667, 0.3333, 0.1819], ["N", 0.3333, 0.6667, 0.1819], ["N", 0.3333, 0.1667, 0.1819], ["N", 0.5, 0.5, 0.1819], ["N", 0.6667, 0.8333, 0.1819], ["N", 0.5, 0.0, 0.1819], ["N", 0.6667, 0.3333, 0.1819], ["N", 0.8333, 0.6667, 0.1819], ["N", 0.8333, 0.1667, 0.1819], ["Ga", 0.0, 0.5, 0.2241], ["Ga", 0.1667, 0.8333, 0.2241], ["Ga", 0.0, 0.0, 0.2241], ["Ga", 0.1667, 0.3333, 0.2241], ["Ga", 0.3333, 0.6667, 0.2241], ["Ga", 0.3333, 0.1667, 0.2241], ["Ga", 0.5, 0.5, 0.2241], ["Ga", 0.6667, 0.8333, 0.2241], ["Ga", 0.5, 0.0, 0.2241], ["Ga", 0.6667, 0.3333, 0.2241], ["Ga", 0.8333, 0.6667, 0.2241], ["Ga", 0.8333, 0.1667, 0.2241], ["N", 0.1667, 0.6667, 0.2379], ["N", 0.3333, 1.0, 0.2379], ["N", 0.1667, 0.1667, 0.2379], ["N", 0.3333, 0.5, 0.2379], ["N", 0.5, 0.8333, 0.2379], ["N", 0.5, 0.3333, 0.2379], ["N", 0.6667, 0.6667, 0.2379], ["N", 0.8333, 1.0, 0.2379], ["N", 0.6667, 0.1667, 0.2379], ["N", 0.8333, 0.5, 0.2379], ["N", 0.0, 0.8333, 0.2379], ["N", 1.0, 0.3333, 0.2379], ["H", 0.3333, 1.0, 0.2599], ["H", 0.1667, 0.1667, 0.2599], ["H", 0.3333, 0.5, 0.2599], ["H", 0.5, 0.8333, 0.2599], ["H", 0.6667, 0.6667, 0.2599], ["H", 0.6667, 0.1667, 0.2599], ["H", 0.8333, 0.5, 0.2599], ["H", 0.0, 0.8333, 0.2599], ["H", 1.0, 0.3333, 0.2599], ["O", 0.4778, 0.354, 0.9068], ["O", 0.1863, 0.8222, 0.6439], ["O", 0.7676, 0.1378, 0.9613], ["O", 0.631, 0.8171, 0.9062], ["Sc", 0.9916, 0.7733, 0.8275], ["B", 0.72, 0.2173, 0.9456], ["B", 0.255, 0.5829, 0.7807], ["B", 0.6556, 0.1338, 0.6555], ["O", 0.5308, 0.5066, 0.8031], ["N", 0.3717, 0.2076, 0.6472], ["N", 0.9536, 0.0319, 0.766], ["B", 0.0617, 0.021, 0.9089], ["Sc", 0.2613, 0.5426, 0.6594], ["O", 0.0797, 0.3227, 0.7301], ["O", 0.5477, 0.8247, 0.6789], ["Sc", 0.5697, 0.2279, 0.8346], ["Sc", 0.9287, 0.9204, 0.6811], ["B", 0.6887, 0.7463, 0.8951], ["O", 0.0095, 0.3671, 0.9011], ["N", 0.3574, 0.171, 0.9584], ["O", 0.0771, 0.8646, 0.8671], ["N", 0.409, 0.3001, 0.8547], ["N", 0.717, 0.6351, 0.7504], ["N", 0.3176, 0.4526, 0.8279], ["O", 0.1981, 0.6209, 0.7579], ["Sc", 0.6207, 0.972, 0.7156], ["O", 0.4436, 0.515, 0.647], ["N", 0.6202, 0.259, 0.9584], ["N", 0.9937, 0.8957, 0.7279], ["O", 0.6617, 0.5003, 0.6781], ["B", 0.8882, 0.246, 0.9109], ["O", 0.0858, 0.4099, 0.8467], ["O", 0.6555, 0.1312, 0.8072], ["N", 0.1615, 0.2023, 0.8395], ["O", 0.966, 0.0325, 0.9637], ["O", 0.7176, 0.8576, 0.644], ["Sc", 0.8863, 0.2024, 0.6869], ["N", 0.454, 0.0981, 0.7542], ["N", 0.0564, 0.6994, 0.7356], ["Sc", 0.6434, 0.4598, 0.9346], ["O", 0.8369, 0.6898, 0.6496], ["Sc", 0.9575, 0.4657, 0.8154], ["B", 0.1627, 0.7314, 0.7573], ["O", 0.8921, 0.1263, 0.9079], ["N", 0.7169, 0.7404, 0.6886], ["O", 0.3838, 0.0627, 0.8293], ["Sc", 0.9163, 0.7208, 0.8898], ["Sc", 0.8619, 0.5699, 0.7595], ["O", 0.8844, 0.5554, 0.9163], ["O", 0.9123, 0.394, 0.699], ["N", 0.0119, 0.5294, 0.9583], ["O", 0.1728, 0.3477, 0.9592], ["O", 0.6746, 0.141, 0.6878], ["Sc", 0.4325, 0.4001, 0.6805], ["O", 0.1758, 0.546, 0.8064], ["Sc", 0.7117, 0.3534, 0.6936], ["O", 0.9522, 0.6278, 0.7991], ["B", 0.2045, 0.3594, 0.7151], ["O", 0.8855, 0.0252, 0.8541], ["N", 0.0949, 0.8386, 0.6887], ["N", 0.6847, 0.3984, 0.7378], ["O", 0.0944, 0.493, 0.6388], ["O", 0.515, 0.4996, 0.9592], ["B", 0.0524, 0.8117, 0.7181], ["O", 0.1646, 0.2981, 0.6439], ["Sc", 0.2959, 0.0305, 0.7883], ["O", 0.5898, 0.8162, 0.7419], ["Sc", 0.0395, 0.2169, 0.8714], ["B", 0.1957, 0.4661, 0.8287], ["B", 0.5029, 0.3391, 0.8782], ["O", 0.8971, 0.185, 0.8069], ["B", 0.3946, 0.8568, 0.9553], ["O", 0.7995, 0.1662, 0.6454], ["O", 0.3854, 0.7362, 0.6412], ["O", 0.501, 0.4553, 0.7272], ["B", 0.9163, 0.5627, 0.9464], ["Sc", 0.7853, 0.8396, 0.7386], ["N", 0.5328, 0.9943, 0.6453], ["Sc", 0.2253, 0.0093, 0.6603], ["Sc", 0.1602, 0.4899, 0.9348], ["N", 0.4483, 0.9936, 0.9602], ["O", 0.4011, 0.2824, 0.7814], ["O", 0.6864, 0.6373, 0.9098], ["O", 0.6558, 0.8157, 0.9626], ["Sc", 0.0987, 0.5326, 0.7155], ["O", 0.0312, 0.1467, 0.681], ["O", 0.8522, 0.8437, 0.8236], ["N", 0.7711, 0.2621, 0.9176], ["B", 0.4087, 0.513, 0.8029], ["B", 0.4145, 0.9953, 0.7355], ["O", 0.1225, 0.9693, 0.8138], ["O", 0.8109, 0.999, 0.7061], ["Sc", 0.8091, 0.9759, 0.9395], ["B", 0.5195, 0.384, 0.7945], ["B", 0.6588, 0.8027, 0.6698], ["O", 0.399, 0.9052, 0.7171], ["N", 0.6289, 0.2575, 0.6486], ["B", 0.639, 0.5015, 0.7376], ["O", 0.631, 0.3438, 0.8734], ["B", 0.4877, 0.8574, 0.6542], ["B", 0.7376, 0.6397, 0.6711], ["O", 0.8057, 0.2869, 0.8415], ["O", 0.4843, 0.2354, 0.6916], ["Sc", 0.4649, 0.6177, 0.7369], ["N", 0.2835, 0.5016, 0.7044], ["Sc", 0.8387, 0.4077, 0.8814], ["N", 0.161, 0.1459, 0.9004], ["N", 0.0658, 0.0302, 0.6436], ["B", 0.0927, 0.1652, 0.6546], ["O", 0.3314, 0.5033, 0.9177], ["O", 0.6275, 0.3588, 0.8009], ["O", 0.2288, 0.8352, 0.7759], ["O", 0.2581, 0.2719, 0.7108], ["B", 0.4687, 0.1415, 0.9567], ["B", 0.4947, 0.2263, 0.6604], ["Sc", 0.3823, 0.2357, 0.7378], ["O", 0.7711, 0.7804, 0.8703], ["B", 0.3015, 0.3213, 0.8415], ["B", 0.0503, 0.006, 0.7495], ["O", 0.8854, 0.3832, 0.7763], ["B", 0.8306, 0.8876, 0.8495], ["Sc", 0.3012, 0.2988, 0.9321], ["O", 0.1932, 0.0753, 0.7552], ["Sc", 0.9244, 0.2027, 0.7599], ["Sc", 0.23, 0.0687, 0.8534], ["Sc", 0.6696, 0.2453, 0.7664], ["N", 0.3725, 0.5691, 0.7786], ["Sc", 0.5034, 0.6623, 0.936], ["B", 0.7857, 0.1919, 0.8182], ["O", 0.7388, 0.136, 0.7445], ["O", 0.1728, 0.6644, 0.6821], ["O", 0.8235, 0.5971, 0.9611], ["O", 0.9147, 0.5873, 0.8577], ["N", 0.3491, 0.7175, 0.9567], ["B", 0.1438, 0.7608, 0.6715], ["O", 0.9581, 0.9003, 0.9158], ["Sc", 0.993, 0.0568, 0.8108]]}, "structure_after_r2scan": {"lattice_angstrom": [[9.567, 5.524, 0.0], [-9.567, 5.524, 0.0], [0.0, 0.0, 46.362]], "sites_fractional": [["Ga", 0.0119, 0.499, 0.6052], ["Ga", 0.1685, 0.8313, 0.6033], ["Ga", 0.0118, 0.0035, 0.6046], ["Ga", 0.1643, 0.3332, 0.6041], ["Ga", 0.3412, 0.6799, 0.6014], ["Ga", 0.3418, 0.1794, 0.6058], ["Ga", 0.4941, 0.5043, 0.6079], ["Ga", 0.6757, 0.8391, 0.6047], ["Ga", 0.5042, 0.0021, 0.6049], ["Ga", 0.6658, 0.3264, 0.6087], ["Ga", 0.8332, 0.666, 0.6083], ["Ga", 0.8315, 0.1663, 0.6054], ["N", 0.1707, 0.6708, 0.5894], ["N", 0.3354, 0.0041, 0.5923], ["N", 0.1752, 0.1721, 0.5899], ["N", 0.3312, 0.5042, 0.5915], ["N", 0.5114, 0.8405, 0.5893], ["N", 0.5094, 0.345, 0.5925], ["N", 0.6669, 0.6657, 0.5931], ["N", 0.8428, 0.0045, 0.5918], ["N", 0.6681, 0.1679, 0.5904], ["N", 0.8376, 0.4985, 0.5953], ["N", 0.9991, 0.8293, 0.592], ["N", 0.9966, 0.3269, 0.5902], ["Ga", 0.1666, 0.6668, 0.5481], ["Ga", 0.3341, 0.0013, 0.5497], ["Ga", 0.1681, 0.1675, 0.5488], ["Ga", 0.3332, 0.4998, 0.5493], ["Ga", 0.5023, 0.8352, 0.5482], ["Ga", 0.502, 0.3356, 0.5502], ["Ga", 0.6663, 0.6657, 0.5503], ["Ga", 0.8349, 0.0015, 0.5496], ["Ga", 0.6671, 0.1673, 0.5492], ["Ga", 0.8332, 0.4993, 0.5511], ["Ga", 0.999, 0.8323, 0.5496], ["Ga", 0.9992, 0.3318, 0.5489], ["N", 0.0, 0.5, 0.5354], ["N", 0.1667, 0.8333, 0.5354], ["N", 0.0, 0.0, 0.5354], ["N", 0.1667, 0.3333, 0.5354], ["N", 0.3333, 0.6667, 0.5354], ["N", 0.3333, 0.1667, 0.5354], ["N", 0.5, 0.5, 0.5354], ["N", 0.6667, 0.8333, 0.5354], ["N", 0.5, 0.0, 0.5354], ["N", 0.6667, 0.3333, 0.5354], ["N", 0.8333, 0.6667, 0.5354], ["N", 0.8333, 0.1667, 0.5354], ["Ga", 0.0, 0.5, 0.4931], ["Ga", 0.1667, 0.8333, 0.4931], ["Ga", 0.0, 0.0, 0.4931], ["Ga", 0.1667, 0.3333, 0.4931], ["Ga", 0.3333, 0.6667, 0.4931], ["Ga", 0.3333, 0.1667, 0.4931], ["Ga", 0.5, 0.5, 0.4931], ["Ga", 0.6667, 0.8333, 0.4931], ["Ga", 0.5, 0.0, 0.4931], ["Ga", 0.6667, 0.3333, 0.4931], ["Ga", 0.8333, 0.6667, 0.4931], ["Ga", 0.8333, 0.1667, 0.4931], ["N", 0.1667, 0.6667, 0.4793], ["N", 0.3333, 1.0, 0.4793], ["N", 0.1667, 0.1667, 0.4793], ["N", 0.3333, 0.5, 0.4793], ["N", 0.5, 0.8333, 0.4793], ["N", 0.5, 0.3333, 0.4793], ["N", 0.6667, 0.6667, 0.4793], ["N", 0.8333, 1.0, 0.4793], ["N", 0.6667, 0.1667, 0.4793], ["N", 0.8333, 0.5, 0.4793], ["N", 0.0, 0.8333, 0.4793], ["N", 1.0, 0.3333, 0.4793], ["Ga", 0.1667, 0.6667, 0.4371], ["Ga", 0.3333, 1.0, 0.4371], ["Ga", 0.1667, 0.1667, 0.4371], ["Ga", 0.3333, 0.5, 0.4371], ["Ga", 0.5, 0.8333, 0.4371], ["Ga", 0.5, 0.3333, 0.4371], ["Ga", 0.6667, 0.6667, 0.4371], ["Ga", 0.8333, 1.0, 0.4371], ["Ga", 0.6667, 0.1667, 0.4371], ["Ga", 0.8333, 0.5, 0.4371], ["Ga", 0.0, 0.8333, 0.4371], ["Ga", 1.0, 0.3333, 0.4371], ["N", 0.0, 0.5, 0.4233], ["N", 0.1667, 0.8333, 0.4233], ["N", 0.0, 0.0, 0.4233], ["N", 0.1667, 0.3333, 0.4233], ["N", 0.3333, 0.6667, 0.4233], ["N", 0.3333, 0.1667, 0.4233], ["N", 0.5, 0.5, 0.4233], ["N", 0.6667, 0.8333, 0.4233], ["N", 0.5, 0.0, 0.4233], ["N", 0.6667, 0.3333, 0.4233], ["N", 0.8333, 0.6667, 0.4233], ["N", 0.8333, 0.1667, 0.4233], ["Ga", 0.0, 0.5, 0.3811], ["Ga", 0.1667, 0.8333, 0.3811], ["Ga", 0.0, 0.0, 0.3811], ["Ga", 0.1667, 0.3333, 0.3811], ["Ga", 0.3333, 0.6667, 0.3811], ["Ga", 0.3333, 0.1667, 0.3811], ["Ga", 0.5, 0.5, 0.3811], ["Ga", 0.6667, 0.8333, 0.3811], ["Ga", 0.5, 0.0, 0.3811], ["Ga", 0.6667, 0.3333, 0.3811], ["Ga", 0.8333, 0.6667, 0.3811], ["Ga", 0.8333, 0.1667, 0.3811], ["N", 0.1667, 0.6667, 0.3673], ["N", 0.3333, 1.0, 0.3673], ["N", 0.1667, 0.1667, 0.3673], ["N", 0.3333, 0.5, 0.3673], ["N", 0.5, 0.8333, 0.3673], ["N", 0.5, 0.3333, 0.3673], ["N", 0.6667, 0.6667, 0.3673], ["N", 0.8333, 1.0, 0.3673], ["N", 0.6667, 0.1667, 0.3673], ["N", 0.8333, 0.5, 0.3673], ["N", 0.0, 0.8333, 0.3673], ["N", 1.0, 0.3333, 0.3673], ["H", 0.3333, 1.0, 0.3453], ["H", 0.1667, 0.1667, 0.3453], ["H", 0.3333, 0.5, 0.3453], ["H", 0.5, 0.8333, 0.3453], ["H", 0.6667, 0.6667, 0.3453], ["H", 0.6667, 0.1667, 0.3453], ["H", 0.8333, 0.5, 0.3453], ["H", 0.0, 0.8333, 0.3453], ["H", 1.0, 0.3333, 0.3453], ["Ga", 0.9967, 0.4999, 0.9979], ["Ga", 0.1647, 0.8324, 0.0068], ["Ga", 0.9947, 0.0038, 0.9998], ["Ga", 0.1617, 0.3307, 0.9986], ["Ga", 0.3333, 0.6709, 0.9986], ["Ga", 0.3275, 0.1655, 0.9981], ["Ga", 0.499, 0.497, 0.9992], ["Ga", 0.6648, 0.8302, 0.0009], ["Ga", 0.4969, 0.9984, 0.0017], ["Ga", 0.6573, 0.3226, 0.9993], ["Ga", 0.8285, 0.6548, 0.9998], ["Ga", 0.8247, 0.1617, 0.0002], ["N", 0.1657, 0.6651, 0.0142], ["N", 0.3297, 0.0005, 0.0151], ["N", 0.165, 0.1673, 0.0136], ["N", 0.3323, 0.5022, 0.0121], ["N", 0.4979, 0.8323, 0.0143], ["N", 0.4965, 0.3315, 0.0138], ["N", 0.6666, 0.6627, 0.0135], ["N", 0.8268, 0.9983, 0.0151], ["N", 0.6607, 0.1623, 0.0153], ["N", 0.8272, 0.4896, 0.014], ["N", 0.9942, 0.8304, 0.0121], ["N", 0.9952, 0.3312, 0.0124], ["Ga", 0.1668, 0.6645, 0.0565], ["Ga", 0.3345, 0.0022, 0.057], ["Ga", 0.1674, 0.1675, 0.0555], ["Ga", 0.3335, 0.5003, 0.055], ["Ga", 0.4998, 0.8332, 0.0561], ["Ga", 0.5001, 0.3335, 0.0555], ["Ga", 0.6663, 0.6656, 0.0557], ["Ga", 0.8321, 0.0002, 0.0563], ["Ga", 0.6665, 0.1668, 0.0566], ["Ga", 0.8323, 0.4976, 0.0557], ["Ga", 0.9973, 0.8331, 0.0562], ["Ga", 0.9993, 0.3329, 0.0551], ["N", 0.0, 0.5, 0.0698], ["N", 0.1667, 0.8333, 0.0698], ["N", 0.0, 0.0, 0.0698], ["N", 0.1667, 0.3333, 0.0698], ["N", 0.3333, 0.6667, 0.0698], ["N", 0.3333, 0.1667, 0.0698], ["N", 0.5, 0.5, 0.0698], ["N", 0.6667, 0.8333, 0.0698], ["N", 0.5, 0.0, 0.0698], ["N", 0.6667, 0.3333, 0.0698], ["N", 0.8333, 0.6667, 0.0698], ["N", 0.8333, 0.1667, 0.0698], ["Ga", 0.0, 0.5, 0.112], ["Ga", 0.1667, 0.8333, 0.112], ["Ga", 0.0, 0.0, 0.112], ["Ga", 0.1667, 0.3333, 0.112], ["Ga", 0.3333, 0.6667, 0.112], ["Ga", 0.3333, 0.1667, 0.112], ["Ga", 0.5, 0.5, 0.112], ["Ga", 0.6667, 0.8333, 0.112], ["Ga", 0.5, 0.0, 0.112], ["Ga", 0.6667, 0.3333, 0.112], ["Ga", 0.8333, 0.6667, 0.112], ["Ga", 0.8333, 0.1667, 0.112], ["N", 0.1667, 0.6667, 0.1258], ["N", 0.3333, 1.0, 0.1258], ["N", 0.1667, 0.1667, 0.1258], ["N", 0.3333, 0.5, 0.1258], ["N", 0.5, 0.8333, 0.1258], ["N", 0.5, 0.3333, 0.1258], ["N", 0.6667, 0.6667, 0.1258], ["N", 0.8333, 1.0, 0.1258], ["N", 0.6667, 0.1667, 0.1258], ["N", 0.8333, 0.5, 0.1258], ["N", 0.0, 0.8333, 0.1258], ["N", 1.0, 0.3333, 0.1258], ["Ga", 0.1667, 0.6667, 0.1681], ["Ga", 0.3333, 1.0, 0.1681], ["Ga", 0.1667, 0.1667, 0.1681], ["Ga", 0.3333, 0.5, 0.1681], ["Ga", 0.5, 0.8333, 0.1681], ["Ga", 0.5, 0.3333, 0.1681], ["Ga", 0.6667, 0.6667, 0.1681], ["Ga", 0.8333, 1.0, 0.1681], ["Ga", 0.6667, 0.1667, 0.1681], ["Ga", 0.8333, 0.5, 0.1681], ["Ga", 0.0, 0.8333, 0.1681], ["Ga", 1.0, 0.3333, 0.1681], ["N", 0.0, 0.5, 0.1819], ["N", 0.1667, 0.8333, 0.1819], ["N", 0.0, 0.0, 0.1819], ["N", 0.1667, 0.3333, 0.1819], ["N", 0.3333, 0.6667, 0.1819], ["N", 0.3333, 0.1667, 0.1819], ["N", 0.5, 0.5, 0.1819], ["N", 0.6667, 0.8333, 0.1819], ["N", 0.5, 0.0, 0.1819], ["N", 0.6667, 0.3333, 0.1819], ["N", 0.8333, 0.6667, 0.1819], ["N", 0.8333, 0.1667, 0.1819], ["Ga", 0.0, 0.5, 0.2241], ["Ga", 0.1667, 0.8333, 0.2241], ["Ga", 0.0, 0.0, 0.2241], ["Ga", 0.1667, 0.3333, 0.2241], ["Ga", 0.3333, 0.6667, 0.2241], ["Ga", 0.3333, 0.1667, 0.2241], ["Ga", 0.5, 0.5, 0.2241], ["Ga", 0.6667, 0.8333, 0.2241], ["Ga", 0.5, 0.0, 0.2241], ["Ga", 0.6667, 0.3333, 0.2241], ["Ga", 0.8333, 0.6667, 0.2241], ["Ga", 0.8333, 0.1667, 0.2241], ["N", 0.1667, 0.6667, 0.2379], ["N", 0.3333, 1.0, 0.2379], ["N", 0.1667, 0.1667, 0.2379], ["N", 0.3333, 0.5, 0.2379], ["N", 0.5, 0.8333, 0.2379], ["N", 0.5, 0.3333, 0.2379], ["N", 0.6667, 0.6667, 0.2379], ["N", 0.8333, 1.0, 0.2379], ["N", 0.6667, 0.1667, 0.2379], ["N", 0.8333, 0.5, 0.2379], ["N", 0.0, 0.8333, 0.2379], ["N", 1.0, 0.3333, 0.2379], ["H", 0.3333, 1.0, 0.2599], ["H", 0.1667, 0.1667, 0.2599], ["H", 0.3333, 0.5, 0.2599], ["H", 0.5, 0.8333, 0.2599], ["H", 0.6667, 0.6667, 0.2599], ["H", 0.6667, 0.1667, 0.2599], ["H", 0.8333, 0.5, 0.2599], ["H", 0.0, 0.8333, 0.2599], ["H", 1.0, 0.3333, 0.2599], ["O", 0.4778, 0.3565, 0.9065], ["O", 0.188, 0.8255, 0.6441], ["O", 0.7695, 0.1402, 0.961], ["O", 0.6237, 0.8143, 0.9045], ["Sc", 0.9874, 0.7707, 0.8277], ["B", 0.7212, 0.2202, 0.9455], ["B", 0.2566, 0.5815, 0.7803], ["B", 0.6573, 0.1334, 0.6556], ["O", 0.5346, 0.5075, 0.8022], ["N", 0.3728, 0.2057, 0.6468], ["N", 0.9607, 0.0386, 0.7657], ["B", 0.062, 0.0269, 0.9091], ["Sc", 0.2633, 0.545, 0.6598], ["O", 0.0782, 0.3206, 0.729], ["O", 0.5489, 0.825, 0.679], ["Sc", 0.5711, 0.2268, 0.8351], ["Sc", 0.9271, 0.9192, 0.6816], ["B", 0.6863, 0.7469, 0.8942], ["O", 0.0115, 0.3708, 0.9012], ["N", 0.3564, 0.1711, 0.958], ["O", 0.0753, 0.8661, 0.8671], ["N", 0.4132, 0.3027, 0.8539], ["N", 0.7262, 0.636, 0.7501], ["N", 0.3198, 0.4512, 0.827], ["O", 0.2002, 0.6194, 0.7573], ["Sc", 0.6216, 0.9715, 0.7162], ["O", 0.4434, 0.5129, 0.6467], ["N", 0.6197, 0.2603, 0.958], ["N", 0.9961, 0.8979, 0.7276], ["O", 0.6633, 0.4973, 0.6775], ["B", 0.8903, 0.2501, 0.911], ["O", 0.0911, 0.4117, 0.8466], ["O", 0.6584, 0.1315, 0.8079], ["N", 0.1633, 0.202, 0.8393], ["O", 0.9705, 0.0366, 0.9633], ["O", 0.7172, 0.8551, 0.6438], ["Sc", 0.8859, 0.1992, 0.6879], ["N", 0.4574, 0.0964, 0.7541], ["N", 0.0552, 0.6965, 0.7356], ["Sc", 0.644, 0.4624, 0.9339], ["O", 0.8357, 0.6871, 0.6487], ["Sc", 0.9619, 0.4633, 0.8151], ["B", 0.1623, 0.7282, 0.7571], ["O", 0.8916, 0.1294, 0.9074], ["N", 0.715, 0.7357, 0.688], ["O", 0.3844, 0.0637, 0.8291], ["Sc", 0.9154, 0.7248, 0.8902], ["Sc", 0.8619, 0.5662, 0.7603], ["O", 0.8846, 0.5585, 0.9164], ["O", 0.9125, 0.3935, 0.6983], ["N", 0.0135, 0.535, 0.9581], ["O", 0.175, 0.3512, 0.959], ["O", 0.6742, 0.1393, 0.6878], ["Sc", 0.4358, 0.4001, 0.6805], ["O", 0.1793, 0.5466, 0.8061], ["Sc", 0.711, 0.3501, 0.6938], ["O", 0.9577, 0.627, 0.7995], ["B", 0.206, 0.3587, 0.715], ["O", 0.884, 0.0271, 0.8536], ["N", 0.0953, 0.8366, 0.6889], ["N", 0.6816, 0.3944, 0.7382], ["O", 0.1011, 0.4943, 0.6375], ["O", 0.5134, 0.4998, 0.9585], ["B", 0.0528, 0.8108, 0.7185], ["O", 0.1636, 0.2958, 0.6438], ["Sc", 0.2964, 0.0292, 0.7881], ["O", 0.591, 0.8127, 0.7414], ["Sc", 0.0397, 0.2187, 0.8707], ["B", 0.2002, 0.467, 0.8283], ["B", 0.5035, 0.3405, 0.8779], ["O", 0.9005, 0.1884, 0.8074], ["B", 0.3942, 0.8563, 0.9554], ["O", 0.8021, 0.1673, 0.6456], ["O", 0.3877, 0.7364, 0.641], ["O", 0.5053, 0.4595, 0.7268], ["B", 0.9164, 0.5663, 0.9464], ["Sc", 0.7881, 0.8404, 0.7402], ["N", 0.5351, 0.9939, 0.645], ["Sc", 0.2278, 0.0105, 0.662], ["Sc", 0.161, 0.4925, 0.9346], ["N", 0.4489, 0.9941, 0.9596], ["O", 0.4053, 0.2809, 0.7816], ["O", 0.6852, 0.6393, 0.9093], ["O", 0.6575, 0.8196, 0.9617], ["Sc", 0.0972, 0.5319, 0.7153], ["O", 0.0317, 0.1453, 0.6811], ["O", 0.8507, 0.8453, 0.8229], ["N", 0.773, 0.2656, 0.9177], ["B", 0.4117, 0.512, 0.8022], ["B", 0.4132, 0.9893, 0.7363], ["O", 0.1213, 0.9661, 0.8136], ["O", 0.8092, 0.9952, 0.7059], ["Sc", 0.8128, 0.9813, 0.9393], ["B", 0.5228, 0.3832, 0.7949], ["B", 0.6592, 0.8017, 0.6699], ["O", 0.3984, 0.902, 0.7171], ["N", 0.6302, 0.2568, 0.6484], ["B", 0.6415, 0.5019, 0.7378], ["O", 0.6328, 0.3458, 0.8737], ["B", 0.4896, 0.8573, 0.6544], ["B", 0.7376, 0.6371, 0.6706], ["O", 0.8097, 0.2894, 0.842], ["O", 0.4823, 0.2315, 0.6914], ["Sc", 0.4608, 0.6159, 0.7361], ["N", 0.2843, 0.5009, 0.7041], ["Sc", 0.8381, 0.4103, 0.8814], ["N", 0.1622, 0.1504, 0.9], ["N", 0.0687, 0.0283, 0.644], ["B", 0.0938, 0.1638, 0.6548], ["O", 0.3315, 0.5069, 0.9172], ["O", 0.6309, 0.3578, 0.8012], ["O", 0.2322, 0.8357, 0.7747], ["O", 0.2615, 0.2726, 0.7109], ["B", 0.4687, 0.1435, 0.9565], ["B", 0.4955, 0.2246, 0.6603], ["Sc", 0.3883, 0.2388, 0.7381], ["O", 0.77, 0.7815, 0.8696], ["B", 0.304, 0.3213, 0.841], ["B", 0.0547, 0.0086, 0.7492], ["O", 0.8896, 0.383, 0.776], ["B", 0.8295, 0.8894, 0.849], ["Sc", 0.3027, 0.3018, 0.9319], ["O", 0.1982, 0.0758, 0.7545], ["Sc", 0.9304, 0.2098, 0.7606], ["Sc", 0.2296, 0.0659, 0.8533], ["Sc", 0.6692, 0.2406, 0.7667], ["N", 0.3727, 0.565, 0.7778], ["Sc", 0.5044, 0.6641, 0.9352], ["B", 0.7885, 0.1926, 0.8191], ["O", 0.7464, 0.1402, 0.7438], ["O", 0.1717, 0.6616, 0.6815], ["O", 0.8226, 0.6005, 0.9608], ["O", 0.9115, 0.5913, 0.8584], ["N", 0.349, 0.7171, 0.9565], ["B", 0.1441, 0.7602, 0.6715], ["O", 0.9555, 0.9063, 0.9153], ["Sc", 0.9953, 0.0575, 0.8106]]}, "definitions": "The barrier for holes is the channel's valence edge less the insulator's, and that for electrons is the insulator's conduction edge less the channel's. By our own rule, the glass's valence edge passes over one filled level for every 20 anions, which in oxides usually puts it 0.2 to 0.7 eV under the highest, and with nitrogen can put it further. Its conduction edge passes over up to as many empty levels that are spread over fewer than ten atoms.", "run_times": ["r²SCAN and HSE06 on the channel's crystal (4 atoms): 11 s on 16 vCPUs (Intel Xeon).", "melt, quench and vibrations of the glass with PET-MAD, 6 runs (120 atoms): 2,252 to 2,642 s each on 4 vCPUs (AMD EPYC).", "r²SCAN relaxation of the glass in the DFT code, 6 runs (120 atoms): 533 to 1,695 s each on 16 vCPUs (AMD EPYC, Intel Xeon).", "levels of the glass in the DFT code, once with HSE06 and twice with dielectric-dependent PBE0, 6 runs (120 atoms): 348 to 788 s each on 16 vCPUs (Intel Xeon).", "melt and quench of the insulator on the channel with PET-MAD, 10 runs (305 atoms): 842 to 1,966 s each on 16 vCPUs (AMD EPYC, Intel Xeon).", "r²SCAN relaxation of the stack in the DFT code, 10 runs (395 atoms): 420 to 1,782 s each on 16 vCPUs (Intel Xeon)."]}